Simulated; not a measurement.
{"formula": "SrAu2Si2", "space_group": "I4/mmm", "property": "dilute substitutional solute", "of": {"solute": "Mg"}, "method": {"name": "r²SCAN supercell, relaxed in a fixed cell and corrected for its strain", "program": "dft", "known_error": "In pure non-magnetic metals, plain r²SCAN missed 22 measured heats of solution by 0.13 eV on average and up to 0.5, 32 changes of volume by 0.6 Å³ and up to 3.8, with transition metals' the worst, and 18 bindings with a vacancy by 0.07 eV and up to 0.2, and all three heats at saturation were 0.3 to 0.7 eV too high; no compound was checked."}, "notes": ["One atom of Mg took the place of one of Au or Si or Sr in a supercell of 50 atoms that repeats every 9.9 Å, and the atoms were relaxed in the fixed cell. Each of three unlike sites was calculated.", "The values leave out spin–orbit coupling."], "caution": "The crystal's structure or ground state is in some doubt; see the notes after the results.", "values": {"replaces": "Au", "heat_of_solution_from_its_element_eV": -0.41, "chemical_potential_of_the_replaced_atom_for_that_heat_from_its_element_eV": -0.38, "heat_of_solution_at_saturation_eV": 0.43, "change_of_volume_Å3_per_solute_atom": 4.8}, "structure": {"cell": {"a": 4.429, "c": 10.126}, "sites": [["Sr", "2a", 0, 0, 0], ["Au", "4d", 0, 0.5, 0.25], ["Si", "4e", 0, 0, 0.3829]], "relaxed_in": "r²SCAN", "starting_structure": "a calculated one from the Materials Project"}, "ground_state": {"method": "r²SCAN", "program": "dft", "energy_above_hull_meV_per_atom": 7, "magnetic_order": "none"}, "notes_on_the_results": {"notes": ["Its heat of solution on Au is −0.41 eV, counted from hcp Mg (space group P6_3/mmc), so dissolving it gives off heat. That is for the growth of the host that favours the solute most, with a chemical potential, counted from the element at 0 K, of −0.38 eV for Au, in equilibrium with elemental Si, solid SrAu₃Si (structure by analogy) and solid Sr₂AuSi₃ from OQMD. The heat would be 0.13 eV on Si and 0.51 eV on Sr, in the growth that favours each. At saturation the heat on Au is 0.43 eV, with chemical potentials, counted from the elements at 0 K, of −0.84 eV for Mg and −0.38 eV for Au, in equilibrium with elemental Si, solid SrAu₃Si (structure by analogy), solid Sr₂AuSi₃ from OQMD and solid MgAu from the Materials Project. That heat depends on how stable solid SrAu₃Si and solid Sr₂AuSi₃ really are, for which only a predicted structure was used. The higher the heat at saturation, the less dissolves.", "With the Mg on Au, relaxing moves the nearest atoms: 4 Si by 0.12 Å outwards. The Mg stays on the site, and as nearest neighbours has 4 Si at 2.71 Å and 4 Au at 2.95 Å. By the cell's stress and the host's bulk modulus, each atom of Mg would swell the crystal by 4.8 Å³, or 24% of a mean atom's volume. This state has no moments, and no run started with one on the solute.", "On Si the Mg would change the volume by +11.0 Å³, and has 4 Au at 2.69 Å and 1 Si at 2.69 Å. On Sr it would change the volume by −8.2 Å³, and has 8 Au at 3.21 to 3.29 Å and 10 Si at 3.34 to 3.93 Å.", "No site between the atoms was calculated. Each cell was relaxed again after the Mg had been pushed 0.3 Å off its place, so that no symmetry could hold it. That gained no more than 0.02 eV. A lower form may still have been missed. Zero-point motion and the entropy of vibrations are left out.", "The remaining notes are on the crystal's structure and ground state.", "Learned potentials relaxed some other structures of this formula and put them higher, and DFT didn't calculate them, so one may still be lower."]}, "run_times": {"this_property": ["Choice of a supercell: 3 s on 16 vCPUs (AMD EPYC).", "r²SCAN single point, 6 runs: from 23 s (5 atoms, 1,500 k-points) to 3.1 min (50 atoms, 150 k-points) on 16 vCPUs (AMD EPYC), summing to 9.1 min.", "r²SCAN relaxation in a fixed cell, 9 runs (50 atoms, 18 k-points): from 27 s (4 steps) to 66 s (6 steps) on 16 vCPUs (AMD EPYC), summing to 7.0 min.", "Together these used 4.3 vCPU-hours.", "Its runs, timed or not, include those on the perfect crystal, but not any shared ones behind its elements' energies and its competing phases."]}}